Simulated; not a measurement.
{"formula": "C14H12Cl2OS", "space_group": "P1", "property": "spin–orbit splittings at the band edges", "method": {"name": "r²SCAN with spin–orbit coupling", "program": "dft", "known_error": "In our tests on 11 semiconductors with no atom heavier than tellurium, r²SCAN's split-off energies were typically 5% under the measured ones (in Carrier and Wei, arXiv:cond-mat/0403409), while its gaps are usually too narrow, and its spin splittings have had only one test against measurement (Sakano et al., arXiv:1205.3005)."}, "notes": ["The bands, and so the gap, were made self-consistent with spin–orbit coupling, with no atom moved.", "Coordinates of k are in the reciprocal axes of the conventional cell.", "The remaining notes are on the crystal's structure and ground state.", "In a crystal of molecules, the gap in r²SCAN+rVV10 was typically 35 to 45% narrower than by G₀W₀ in our tests."], "structure": {"cell": {"a": 8.915, "b": 9.585, "c": 9.831, "alpha": 83.82, "beta": 62.31, "gamma": 62.04}, "sites": [["C", "1a", 0, 0, 0], ["C", "1a", 0.001, 0.0186, 0.8576], ["C", "1a", 0.0392, 0.3, 0.308], ["C", "1a", 0.0527, 0.3776, 0.7175], ["C", "1a", 0.0556, 0.393, 0.8553], ["C", "1a", 0.1179, 0.4024, 0.2766], ["C", "1a", 0.16, 0.1362, 0.2647], ["C", "1a", 0.2128, 0.2594, 0.5959], ["C", "1a", 0.2208, 0.2932, 0.8694], ["C", "1a", 0.3171, 0.343, 0.2016], ["C", "1a", 0.3524, 0.6274, 0.6222], ["C", "1a", 0.359, 0.0755, 0.1903], ["C", "1a", 0.3764, 0.1591, 0.611], ["C", "1a", 0.3753, 0.6394, 0.7498], ["C", "1a", 0.3829, 0.1762, 0.7471], ["C", "1a", 0.3972, 0.4563, 0.1764], ["C", "1a", 0.4229, 0.4781, 0.3142], ["C", "1a", 0.437, 0.1788, 0.1588], ["C", "1a", 0.4678, 0.6566, 0.4799], ["C", "1a", 0.5131, 0.6796, 0.7335], ["C", "1a", 0.5636, 0.0699, 0.7597], ["C", "1a", 0.6076, 0.6937, 0.464], ["C", "1a", 0.6331, 0.7036, 0.591], ["C", "1a", 0.7272, 0.1043, 0.6528], ["C", "1a", 0.8807, 0.8092, 0.0384], ["C", "1a", 0.881, 0.8291, 0.8963], ["C", "1a", 0.9398, 0.9342, 0.8078], ["C", "1a", 0.9399, 0.8953, 0.0882], ["H", "1a", 0.0476, 0.0645, 0.0403], ["H", "1a", 0.0522, 0.0966, 0.7855], ["H", "1a", 0.0243, 0.5301, 0.3112], ["H", "1a", 0.1, 0.0553, 0.2884], ["H", "1a", 0.2093, 0.2438, 0.4902], ["H", "1a", 0.2235, 0.3054, 0.9766], ["H", "1a", 0.2442, 0.5965, 0.6359], ["H", "1a", 0.2873, 0.6165, 0.861], ["H", "1a", 0.2995, 0.4908, 0.4246], ["H", "1a", 0.2963, 0.5734, 0.1656], ["H", "1a", 0.4537, 0.9479, 0.156], ["H", "1a", 0.5003, 0.0667, 0.5158], ["H", "1a", 0.535, 0.4164, 0.0708], ["H", "1a", 0.5374, 0.0819, 0.8788], ["H", "1a", 0.5919, 0.1321, 0.1004], ["H", "1a", 0.6126, 0.9451, 0.7251], ["H", "1a", 0.6969, 0.7143, 0.352], ["H", "1a", 0.7392, 0.1171, 0.5369], ["H", "1a", 0.7446, 0.7293, 0.579], ["H", "1a", 0.8343, 0.728, 0.1081], ["H", "1a", 0.8399, 0.7606, 0.8532], ["H", "1a", 0.8842, 0.3485, 0.3664], ["H", "1a", 0.925, 0.4555, 0.7056], ["H", "1a", 0.9286, 0.4806, 0.9528], ["O", "1a", 0.6118, 0.6485, 0.1759], ["O", "1a", 0.9712, 0.7941, 0.5705], ["S", "1a", 0.4313, 0.666, 0.314], ["S", "1a", 0.9685, 0.9406, 0.6146], ["Cl", "1a", 0.5375, 0.6961, 0.8954], ["Cl", "1a", 0.6335, 0.3114, 0.3084], ["Cl", "1a", 0.7033, 0.2817, 0.7212], ["Cl", "1a", 0.9422, 0.8675, 0.2654]], "relaxed_in": "r²SCAN+rVV10", "starting_structure": "a measured one from the Crystallography Open Database"}, "values": {"r²SCAN_gap_without_the_coupling_eV": 3.67, "r²SCAN_gap_with_the_coupling_eV": 3.67, "valence_top_at": "zone-boundary point k = (0, 0.5, −0.5)", "conduction_bottom_at": "zone-boundary point k = (0.5, 0.5, 0.5)", "valence_spin_splitting_meV": 0, "valence_spin_splitting_coefficient_α_eV_Å": "under 0.05", "conduction_spin_splitting_meV": 0, "conduction_spin_splitting_coefficient_α_eV_Å": "under 0.05"}, "ground_state": {"method": "r²SCAN+rVV10", "program": "dft", "energy_above_hull_meV_per_atom": 207, "magnetic_order": "none"}, "notes_on_the_results": {"notes": ["Without the coupling, neither edge is a threefold level that lies clear of the other bands, so no split-off energy is given.", "Spins at the valence edge: the band's two branches lie within 1 meV of each other. Near the zone-boundary point k = (0, 0.5, −0.5) they have no splitting that is linear in k, or one with a coefficient under 0.05 eV Å.", "Spins at the conduction edge: the band's two branches lie within 1 meV of each other. Near the zone-boundary point k = (0.5, 0.5, 0.5) they have no splitting that is linear in k, or one with a coefficient under 0.05 eV Å."]}, "run_times": {"this_property": ["r²SCAN single point, 2 runs (60 atoms): 18 s (3×3×3 k-mesh) and 30 s (80 k-points) on 16 vCPUs.", "r²SCAN single point with band energies, 2 runs (60 atoms, 3×3×3 k-mesh): 31 s (bands at 59 k-points) and 56 s (bands at 106 k-points) on 16 vCPUs (AMD EPYC).", "r²SCAN+SOC single point with band energies (60 atoms, 3×3×3 k-mesh, with a search for the band edges over many further k-points): 2.8 min on 16 vCPUs (AMD EPYC).", "Together these used 81 vCPU-minutes."]}}